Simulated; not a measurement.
{"formula": "CaBi2F8", "space_group": "C2/m", "property": "phonon spectrum", "method": {"name": "harmonic phonons by finite displacements in r²SCAN", "program": "Our DFT code for the forces and phonopy 4.13 for the dynamical matrices, with our own scripts for the force constants, their interpolation and the sums", "known_error": "In our tests of r²SCAN, 11 of 136 crystals with a measured structure had an imaginary mode, and in 7 crystals whose lowest mode was at 20i to 73i cm⁻¹, VASP's lay within 9 cm⁻¹ of it. Those tests had phonopy's usual interpolation, and not this one, which hasn't been tested against measurement. It's least sure for the softest sound waves, which it can make too stiff or too soft, above all in layers, chains or molecules."}, "notes": ["The force constants are from frozen waves at 6 distinct wavevectors, on a superlattice that is at least 8 Å across.", "The LO–TO splitting is from Born charges and ε∞ found by perturbation theory in our DFT code with r²SCAN.", "The optical frequencies at Γ are without the shift of the longitudinal modes.", "The zone's boundary is listed only where a wave doubles the cell.", "A negative frequency is an imaginary one.", "Wavevectors q are in the reciprocal axes of the conventional cell. After ≡ comes the shortest equivalent one.", "The vibrations are calculated without spin–orbit coupling, which can shift them with such heavy atoms.", "The remaining notes are on the crystal's structure and ground state.", "Without spin–orbit coupling, the gap in r²SCAN of a compound of Pb, Bi or Po can be far wider than the real one, as it is in PbTe and Bi₂Te₃.", "With spin–orbit coupling a gap in r²SCAN is usually too narrow, so it needn't be nearer the real one than the gap without."], "caution": "Some of these results are doubtful; see the notes after them.", "values": {"has_imaginary_modes": true, "most_imaginary_frequency_cm-1": -121, "most_imaginary_at": "q = (1, 0, 0) ≡ (0, 1, 0)", "highest_frequency_cm-1": 477, "optical_frequencies_at_gamma_cm-1": [-121, 51, 70, 70, 103, 121, 124, 136, 147, 157, 158, 171, 175, 197, 197, 200, 210, 228, 254, 264, 275, 292, 298, 320, 325, 333, 334, 362, 384, 439], "highest_longitudinal_frequency_at_gamma_cm-1": 460, "frequencies_at_zone_boundary_cm-1": {"q = (1, 0, 0) ≡ (0, 1, 0)": [-121, -50, -30, 32, 62, 69, 77, 108, 109, 129, 161, 164, 166, 167, 181, 185, 194, 205, 223, 234, 250, 255, 265, 277, 289, 291, 329, 335, 354, 371, 387, 390, 461], "q = (1/2, 1/2, 0)": [-118, 31, 45, 60, 77, 83, 97, 98, 109, 130, 136, 142, 170, 172, 178, 199, 211, 219, 223, 238, 238, 272, 273, 279, 291, 308, 323, 330, 337, 356, 386, 415, 447], "q = (1/2, 1/2, 1/2)": [-87, -69, -18, 33, 68, 86, 87, 98, 112, 133, 136, 143, 179, 193, 195, 204, 219, 219, 232, 232, 251, 252, 275, 284, 289, 308, 314, 324, 337, 349, 368, 446, 454], "q = (1, 0, 1/2) ≡ (0, 1, 1/2)": [-86, -74, 25, 77, 80, 85, 92, 95, 99, 116, 123, 146, 155, 178, 181, 193, 210, 216, 220, 231, 242, 244, 248, 286, 289, 297, 323, 330, 356, 360, 372, 424, 477], "q = (0, 0, 1/2)": [-77, -59, -26, 18, 53, 68, 102, 105, 120, 122, 130, 150, 157, 161, 164, 185, 203, 228, 241, 241, 247, 256, 258, 283, 284, 317, 323, 328, 342, 345, 372, 438, 461]}, "dispersion_cm-1": {"(ζ, 0, 0)": {"ζ = 0": [-120, 0, 0, 0, 51, 70, 103, 110, 121, 136, 147, 155, 158, 169, 171, 175, 197, 200, 208, 228, 246, 264, 275, 292, 298, 312, 325, 332, 333, 362, 384, 439, 445], "ζ = 1/2*": [-118, 13, 44, 52, 80, 87, 92, 105, 109, 133, 136, 146, 170, 176, 187, 197, 204, 221, 223, 231, 249, 267, 281, 286, 292, 297, 325, 328, 333, 361, 386, 412, 445], "ζ = 1": [-121, -50, -30, 32, 62, 69, 77, 108, 109, 129, 161, 164, 166, 167, 181, 185, 194, 205, 223, 234, 250, 255, 265, 277, 289, 291, 329, 335, 354, 371, 387, 390, 461]}, "(0, ζ, 0)": {"ζ = 0": [-121, 0, 0, 0, 51, 70, 70, 103, 121, 124, 136, 157, 158, 171, 175, 189, 197, 200, 210, 228, 254, 264, 273, 290, 292, 320, 325, 333, 334, 362, 384, 402, 460], "ζ = 1/2*": [-120, -34, 14, 38, 65, 72, 78, 95, 112, 129, 139, 155, 160, 176, 181, 182, 199, 211, 215, 227, 256, 260, 270, 287, 287, 297, 326, 334, 358, 358, 382, 401, 460], "ζ = 1": [-121, -50, -30, 32, 62, 69, 77, 108, 109, 129, 161, 164, 166, 167, 181, 185, 194, 205, 223, 234, 250, 255, 265, 277, 289, 291, 329, 335, 354, 371, 387, 390, 461]}, "(0, 0, ζ)": {"ζ = 0": [-83, 0, 0, 0, 51, 70, 71, 103, 121, 136, 137, 147, 158, 171, 175, 176, 197, 200, 209, 228, 248, 264, 275, 291, 292, 298, 321, 325, 333, 362, 384, 439, 442], "ζ = 1/4*": [-57, -30, 32, 45, 57, 78, 90, 94, 120, 126, 132, 158, 159, 170, 173, 176, 201, 214, 215, 237, 254, 254, 265, 281, 288, 311, 324, 326, 329, 355, 380, 440, 449], "ζ = 1/2": [-77, -59, -26, 18, 53, 68, 102, 105, 120, 122, 130, 150, 157, 161, 164, 185, 203, 228, 241, 241, 247, 256, 258, 283, 284, 317, 323, 328, 342, 345, 372, 438, 461]}}, "density_of_states": {"bin_width_cm-1": 25, "percent_of_modes": [1, 3, 6, 7, 7, 6, 7, 7, 7, 8, 7, 8, 4, 6, 4, 2, 1, 2, 2, 0], "percent_imaginary": 5.5}, "mean_frequency_cm-1": null, "zero_point_energy_meV_per_atom": null, "vibrational_entropy_J_per_K_mol_atoms": null, "isochoric_heat_capacity_J_per_K_mol_atoms": null}, "structure": {"cell": {"a": 7.057, "b": 10.289, "c": 4.31, "beta": 104.63}, "sites": [["Ca", "2a", 0, 0, 0], ["Bi", "4h", 0, 0.3182, 0.5], ["F", "4g", 0, 0.2293, 0], ["F", "4i", 0.3456, 0, 0.1734], ["F", "8j", 0.1866, 0.1332, 0.583]], "relaxed_in": "r²SCAN", "starting_structure": "a calculated one from the Alexandria database"}, "ground_state": {"method": "r²SCAN", "program": "our DFT code", "energy_above_hull_meV_per_atom": 73, "magnetic_order": "none"}, "notes_on_the_results": {"notes": ["For the interpolation, each force constant, apart from the dipoles' part, which is summed by Ewald's method, is shared among its pair's periodic images, with weights that fall as the seventh power of their distance, and the shares are then adjusted to meet Born and Huang's conditions of rotational invariance and zero stress. That leaves the modes at the superlattice's own wavevectors as they were calculated.", "There are imaginary modes at 6 of the 6 wavevectors that were calculated. The lowest calculated mode is 121i cm⁻¹ at the zone-boundary point q = (1, 0, 0) ≡ (0, 1, 0). It has 83% of its kinetic energy on Ca and 17% on F, and moves the atoms mostly along c. Ca moves furthest. So the crystal would distort at 0 K, unless zero-point motion prevents it. Heat can make such a structure stable, which harmonic phonons can't show.", "The sums over the modes don't count as values, since they need every mode to be real. With every imaginary mode, which is 5.5% of all, taken as a real one of the same size, the sums over the zone give a mean frequency of 210 cm⁻¹, a zero-point energy of 39.1 meV per atom, and at 298 K an entropy of 30.7 and a heat capacity of 22.5 J/(K·mol of atoms).", "The dispersion's lines are in the reciprocal axes of the conventional cell, and run from Γ up to the wave that doubles the primitive cell. A point with * is interpolated, which is least sure for the lowest branches, and can make a real mode imaginary, or an imaginary one real. At ζ = 0 the longitudinal modes have their shift for that direction. On a superlattice under 10 Å across, a low mode with * can be off by half or more, as one was in our test of HfVGe."]}, "run_times": {"this_property": ["Our DFT code, r²SCAN single point, 23 runs (11 atoms, 96 k-points): 7 to 31 s each on 4 vCPUs, summing to 7.0 min.", "Our DFT code, r²SCAN single point, 67 runs (22 atoms, 48 k-points): 6 to 25 s each on 16 vCPUs, summing to 13 min.", "Our DFT code, r²SCAN DFPT permittivity and Born charges with their ground state (11 atoms, 80 k-points, further k-points of its own for the field's response): 6 s on 16 vCPUs (AMD EPYC).", "phonopy, phonon spectrum and thermal properties from given force constants (11 atoms): 4 s on 4 vCPUs (AMD EPYC).", "phonopy, phonon spectrum and thermal properties from given force constants (11 atoms): 21 s on 1 vCPU (Intel Xeon).", "phonopy, phonon density of states from given force constants (11 atoms): 7 s on 1 vCPU (Intel Xeon).", "phonopy, phonon dispersion from given force constants (11 atoms): 1 s on 1 vCPU (Intel Xeon).", "Together these used 3.9 vCPU-hours."]}}